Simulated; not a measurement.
{"formula": "Sr2La2CuTi3O12", "space_group": "P4/mmm", "property": "effective masses", "method": {"name": "r²SCAN without spin–orbit coupling or phonons, as the bare bands' conductivity masses, averaged over each edge's carriers at 300 K", "program": "The DFT code and BoltzTraP2 26.3.1", "known_error": "Our tests don't cover masses that fail their checks, or that are from a gap under 0.1 eV."}, "notes": ["Carrier masses, by BoltzTraP2 on the DFT code's bands in r²SCAN without spin–orbit coupling, whose gap is 0.08 eV. They are averaged over the carriers in all of a band edge's valleys at 300 K, with one relaxation time. The figures in these notes are only a guide, and aren't given as values.", "Values are capped at 50 mₑ. A heavier mass is only rough, and the interpolation's noise can make it far too light.", "The remaining notes are on the crystal's structure and ground state.", "r²SCAN can choose the wrong magnetic order, or give one to a crystal that really has none."], "caution": "Some of these results are doubtful; see the notes after them.", "structure": {"cell": {"a": 3.851, "c": 17.046}, "sites": [["Sr", "2g", 0, 0, 0.0994], ["La", "2g", 0, 0, 0.3737], ["Cu", "1c", 0.5, 0.5, 0], ["Ti", "1d", 0.5, 0.5, 0.5], ["Ti", "2h", 0.5, 0.5, 0.2527], ["O", "2e", 0, 0.5, 0.5], ["O", "2f", 0, 0.5, 0], ["O", "2h", 0.5, 0.5, 0.15], ["O", "2h", 0.5, 0.5, 0.3871], ["O", "4i", 0, 0.5, 0.2764]], "relaxed_in": "r²SCAN", "starting_structure": "a calculated one from the Open Quantum Materials Database"}, "values": {"electron_mass_mₑ": null, "hole_mass_mₑ": null}, "ground_state": {"method": "r²SCAN", "program": "dft", "energy_above_hull_meV_per_atom": 37, "magnetic_order": "antiferromagnetic"}, "notes_on_the_results": {"notes": ["Electrons: 0.44 mₑ in the ab plane and over 28000 along c, with a harmonic mean of 0.67. Their density-of-states mass, with all bands and valleys, is 1.06 mₑ. At the edge's own wavevector, the next band of its spin lies 0.35 eV higher. Among the states within 0.1 eV of the edge, that vertical distance falls to about 0.32 eV.", "Holes: 0.37 mₑ in the ab plane and over 100000 along c, with a harmonic mean of 0.55. Their density-of-states mass, with all bands and valleys, is 1.55 mₑ. At the edge's own wavevector, the next band of its spin lies 1.25 eV lower. Among the states within 0.1 eV of the edge, that vertical distance falls to about 1.11 eV.", "The magnetic cell is twice as large as the crystal's primitive cell. That folds the bands, so the next band can be the same one, brought from another wavevector.", "With a gap under 0.1 eV the masses are unsure, since a slight error in the levels could close it, or change a light mass greatly.", "The remaining notes are on the crystal's structure and ground state.", "Without a U, the gap in r²SCAN of a compound with moments on an open d shell can be several times too narrow."]}, "run_times": {"this_property": ["r²SCAN single point with band energies, 7 runs (40 atoms, 200 k-points, spin-polarised): from 32 s (bands at 21 k-points) to 5.9 min (bands at 320 k-points) on 16 vCPUs, summing to 16 min.", "BoltzTraP2, band interpolation and Boltzmann transport (40 atoms, 8 bands, 326 irreducible k-points): 9 s on 4 vCPUs (AMD EPYC).", "Together these used 4.2 vCPU-hours."]}}